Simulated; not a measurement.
{"formula": "LiFeAsO4", "space_group": "Pnma", "property": "phonon spectrum", "method": {"name": "harmonic phonons by finite displacements in r²SCAN+U", "program": "The DFT code for the forces and phonopy 4.13 for the interpolation, with our own scripts for the force constants and sums", "known_error": "In our tests of r²SCAN on magnetic insulators, mostly with a U, the highest optical frequency at Γ, without any longitudinal shift, was typically 1% from the measured one and at worst 35% (17 crystals), and the entropy, which lacks the spins' part, up to 22% too low (4)."}, "notes": ["The force constants are from frozen waves at 8 distinct wavevectors, on a superlattice that is at least 9 Å across.", "The LO–TO splitting is from Born charges and ε∞ found by perturbation theory with PBEsol+U, on the crystal as relaxed in PBEsol+U, with a U of 3.5 eV on Fe, so the longitudinal modes and the highest frequency are less sure than the rest.", "The optical frequencies at Γ are without the shift of the longitudinal modes.", "On a superlattice under 10 Å across the displacements may be off by 5% or more, since it has few of the long waves on which they rest.", "The sums over the modes are given whether or not the crystal survives to each temperature, and leave out anharmonicity, thermal expansion and the spins' part.", "An instability between the calculated wavevectors could be missed, as could a weak one to a uniform strain.", "The Debye temperature is that of a Debye spectrum with the same mean frequency, and can lie far from the usual one, which rests on the sound waves.", "The dispersion's lines are in the reciprocal axes of the conventional cell, and run from Γ up to the wave that doubles the primitive cell. A point with * is interpolated, which is least sure for the lowest branches, and can make a real mode imaginary. At ζ = 0 the longitudinal modes have their shift for that direction. On a superlattice under 10 Å across, a low mode with * can be off by half or more, as one was in our test of HfVGe.", "Wavevectors q are in the reciprocal axes of the conventional cell.", "The remaining notes are on the crystal's structure and ground state.", "In our tests on oxides, the gap in r²SCAN with a U missed measured ones by 0.5 eV on average, and was about as often too wide as too narrow.", "r²SCAN+U can choose the wrong magnetic order, or give one to a crystal that really has none."], "values": {"has_imaginary_modes": false, "highest_frequency_cm-1": 892, "optical_frequencies_at_gamma_cm-1": [49, 89, 89, 109, 112, 114, 122, 134, 136, 138, 138, 141, 158, 170, 173, 177, 183, 183, 186, 202, 202, 204, 215, 219, 221, 222, 225, 251, 256, 257, 264, 265, 267, 268, 272, 281, 302, 304, 320, 333, 336, 337, 343, 349, 358, 367, 373, 374, 384, 394, 406, 411, 412, 417, 418, 422, 436, 441, 442, 455, 460, 483, 502, 513, 516, 744, 747, 775, 778, 787, 794, 802, 803, 805, 805, 808, 836, 838, 850, 850, 876], "highest_longitudinal_frequency_at_gamma_cm-1": 892, "frequencies_at_zone_boundary_cm-1": {"q = (1/2, 0, 0)": [38, 38, 50, 50, 87, 87, 97, 97, 114, 114, 136, 136, 141, 141, 152, 152, 170, 170, 182, 182, 185, 185, 205, 205, 209, 209, 222, 222, 226, 226, 258, 258, 260, 260, 272, 272, 273, 273, 297, 297, 309, 309, 335, 335, 346, 346, 348, 348, 371, 371, 392, 392, 411, 411, 412, 412, 420, 420, 439, 439, 442, 442, 455, 455, 491, 491, 525, 525, 745, 745, 777, 777, 791, 791, 803, 803, 805, 805, 837, 837, 850, 850, 877, 877], "q = (0, 0, 1/2)": [76, 76, 92, 92, 101, 101, 108, 108, 125, 125, 141, 141, 148, 148, 164, 164, 167, 167, 181, 181, 186, 186, 194, 194, 201, 201, 204, 204, 210, 210, 231, 231, 254, 254, 266, 266, 283, 283, 285, 285, 298, 298, 340, 340, 343, 343, 348, 348, 360, 360, 376, 376, 386, 386, 405, 405, 411, 411, 452, 452, 453, 453, 475, 475, 496, 496, 538, 538, 757, 757, 761, 761, 795, 795, 806, 806, 811, 811, 816, 816, 859, 859, 879, 879], "q = (0, 1/2, 0)": [79, 79, 85, 85, 101, 101, 105, 105, 132, 132, 137, 137, 153, 153, 161, 161, 162, 162, 183, 183, 191, 191, 205, 205, 206, 206, 210, 210, 235, 235, 253, 253, 266, 266, 272, 272, 290, 290, 295, 295, 312, 312, 321, 321, 351, 351, 360, 360, 376, 376, 376, 376, 394, 394, 400, 400, 410, 410, 443, 443, 452, 452, 463, 463, 504, 504, 505, 505, 770, 770, 783, 783, 803, 803, 804, 804, 825, 825, 827, 827, 846, 846, 853, 853], "q = (1/2, 0, 1/2)": [80, 80, 87, 87, 100, 100, 108, 108, 120, 120, 149, 149, 151, 151, 169, 169, 173, 173, 182, 182, 185, 185, 190, 190, 196, 196, 197, 197, 218, 218, 226, 226, 255, 255, 276, 276, 277, 277, 283, 283, 297, 297, 341, 341, 341, 341, 348, 348, 360, 360, 380, 380, 386, 386, 405, 405, 411, 411, 452, 452, 453, 453, 475, 475, 494, 494, 539, 539, 757, 757, 761, 761, 802, 802, 804, 804, 811, 811, 811, 811, 860, 860, 879, 879], "q = (1/2, 1/2, 0)": [83, 83, 83, 83, 100, 100, 100, 100, 139, 139, 139, 139, 151, 151, 151, 151, 179, 179, 179, 179, 194, 194, 194, 194, 208, 208, 208, 208, 246, 246, 246, 246, 268, 268, 268, 268, 294, 294, 294, 294, 316, 316, 316, 316, 354, 354, 354, 354, 376, 376, 376, 376, 399, 399, 399, 399, 424, 424, 424, 424, 458, 458, 458, 458, 505, 505, 505, 505, 775, 775, 775, 775, 803, 803, 803, 803, 826, 826, 826, 826, 850, 850, 850, 850], "q = (1/2, 1/2, 1/2)": [106, 106, 106, 106, 132, 132, 132, 132, 143, 143, 143, 143, 149, 149, 149, 149, 178, 178, 178, 178, 196, 196, 196, 196, 200, 200, 200, 200, 223, 223, 223, 223, 266, 266, 266, 266, 278, 278, 278, 278, 304, 304, 304, 304, 349, 349, 349, 349, 372, 372, 372, 372, 399, 399, 399, 399, 435, 435, 435, 435, 463, 463, 463, 463, 506, 506, 506, 506, 784, 784, 784, 784, 798, 798, 798, 798, 810, 810, 810, 810, 864, 864, 864, 864], "q = (0, 1/2, 1/2)": [106, 106, 115, 115, 121, 121, 135, 135, 141, 141, 143, 143, 151, 151, 152, 152, 171, 171, 183, 183, 183, 183, 191, 191, 200, 200, 214, 214, 218, 218, 231, 231, 257, 257, 272, 272, 275, 275, 280, 280, 302, 302, 311, 311, 348, 348, 349, 349, 371, 371, 371, 371, 396, 396, 404, 404, 430, 430, 438, 438, 461, 461, 466, 466, 502, 502, 510, 510, 780, 780, 785, 785, 793, 793, 804, 804, 809, 809, 813, 813, 859, 859, 868, 868]}, "dispersion_cm-1": {"(ζ, 0, 0)": {"ζ = 0": [0, 0, 0, 49, 89, 89, 109, 112, 114, 122, 134, 136, 138, 138, 141, 158, 170, 173, 183, 183, 186, 202, 203, 204, 208, 215, 219, 221, 222, 225, 251, 256, 257, 265, 267, 268, 272, 279, 281, 304, 315, 320, 333, 336, 337, 343, 349, 358, 367, 374, 384, 394, 406, 411, 412, 417, 418, 422, 433, 436, 441, 442, 455, 462, 483, 502, 513, 531, 744, 747, 775, 778, 787, 794, 802, 803, 805, 805, 836, 838, 850, 850, 872, 876], "ζ = 1/4*": [22, 26, 43, 47, 76, 92, 103, 114, 117, 120, 127, 136, 139, 140, 141, 165, 169, 170, 184, 184, 186, 187, 202, 206, 211, 212, 221, 222, 224, 225, 256, 257, 257, 261, 269, 271, 273, 277, 284, 305, 310, 315, 334, 336, 341, 344, 348, 355, 368, 373, 387, 394, 408, 410, 412, 416, 418, 421, 437, 437, 441, 442, 454, 459, 486, 498, 518, 529, 744, 746, 776, 778, 788, 793, 802, 803, 805, 805, 836, 837, 850, 850, 874, 877], "ζ = 1/2": [38, 38, 50, 50, 87, 87, 97, 97, 114, 114, 136, 136, 141, 141, 152, 152, 170, 170, 182, 182, 185, 185, 205, 205, 209, 209, 222, 222, 226, 226, 258, 258, 260, 260, 272, 272, 273, 273, 297, 297, 309, 309, 335, 335, 346, 346, 348, 348, 371, 371, 392, 392, 411, 411, 412, 412, 420, 420, 439, 439, 442, 442, 455, 455, 491, 491, 525, 525, 745, 745, 777, 777, 791, 791, 803, 803, 805, 805, 837, 837, 850, 850, 877, 877]}, "(0, ζ, 0)": {"ζ = 0": [0, 0, 0, 49, 89, 89, 109, 113, 114, 122, 134, 136, 138, 138, 141, 158, 170, 173, 177, 183, 186, 190, 202, 203, 204, 215, 221, 222, 225, 226, 251, 256, 257, 264, 265, 267, 268, 272, 281, 302, 304, 325, 333, 336, 343, 349, 358, 367, 370, 373, 374, 394, 397, 406, 411, 413, 417, 422, 436, 441, 442, 455, 460, 467, 483, 502, 513, 516, 747, 775, 778, 787, 794, 802, 803, 805, 805, 808, 833, 836, 838, 850, 850, 876], "ζ = 1/4*": [37, 43, 84, 90, 93, 110, 111, 111, 116, 120, 122, 127, 130, 151, 155, 165, 167, 172, 180, 181, 189, 197, 198, 203, 207, 209, 215, 218, 232, 233, 241, 259, 261, 267, 269, 271, 275, 281, 284, 297, 313, 317, 328, 341, 345, 348, 354, 359, 373, 375, 379, 385, 398, 401, 401, 406, 410, 424, 428, 447, 456, 457, 458, 458, 493, 500, 511, 513, 755, 777, 779, 786, 801, 803, 804, 804, 808, 814, 831, 835, 841, 849, 849, 868], "ζ = 1/2": [79, 79, 85, 85, 101, 101, 105, 105, 132, 132, 137, 137, 153, 153, 161, 161, 162, 162, 183, 183, 191, 191, 205, 205, 206, 206, 210, 210, 235, 235, 253, 253, 266, 266, 272, 272, 290, 290, 295, 295, 312, 312, 321, 321, 351, 351, 360, 360, 376, 376, 376, 376, 394, 394, 400, 400, 410, 410, 443, 443, 452, 452, 463, 463, 504, 504, 505, 505, 770, 770, 783, 783, 803, 803, 804, 804, 825, 825, 827, 827, 846, 846, 853, 853]}, "(0, 0, ζ)": {"ζ = 0": [0, 0, 0, 49, 89, 89, 109, 112, 114, 122, 134, 136, 138, 138, 141, 158, 170, 173, 177, 183, 183, 186, 202, 204, 206, 215, 219, 221, 222, 227, 251, 256, 257, 264, 265, 267, 268, 280, 281, 302, 304, 320, 333, 336, 337, 343, 358, 367, 373, 374, 384, 394, 399, 411, 411, 413, 418, 420, 422, 436, 441, 455, 460, 481, 483, 513, 516, 538, 744, 747, 775, 778, 787, 794, 802, 804, 805, 805, 808, 838, 850, 850, 870, 892], "ζ = 1/4*": [48, 56, 64, 85, 99, 101, 106, 106, 122, 126, 134, 138, 139, 150, 151, 156, 166, 175, 179, 180, 185, 194, 195, 197, 204, 205, 205, 209, 217, 232, 234, 251, 252, 259, 261, 274, 275, 277, 280, 296, 298, 312, 336, 337, 338, 347, 359, 367, 369, 372, 373, 377, 385, 395, 398, 401, 415, 419, 443, 445, 449, 456, 474, 475, 491, 506, 523, 541, 748, 751, 769, 773, 790, 797, 802, 805, 806, 809, 811, 837, 852, 859, 864, 888], "ζ = 1/2": [76, 76, 92, 92, 101, 101, 108, 108, 125, 125, 141, 141, 148, 148, 164, 164, 167, 167, 181, 181, 186, 186, 194, 194, 201, 201, 204, 204, 210, 210, 231, 231, 254, 254, 266, 266, 283, 283, 285, 285, 298, 298, 340, 340, 343, 343, 348, 348, 360, 360, 376, 376, 386, 386, 405, 405, 411, 411, 452, 452, 453, 453, 475, 475, 496, 496, 538, 538, 757, 757, 761, 761, 795, 795, 806, 806, 811, 811, 816, 816, 859, 859, 879, 879]}}, "density_of_states": {"bin_width_cm-1": 50, "percent_of_modes": [0, 4, 12, 12, 9, 11, 6, 10, 7, 6, 3, 0, 0, 0, 0, 6, 8, 4]}, "mean_frequency_cm-1": 377, "mean_frequency_by_element_cm-1": {"Li": 302, "Fe": 201, "As": 327, "O": 453}, "debye_temperature_of_the_mean_frequency_K": 724, "widest_gap_cm-1": 203, "branch_groups": [{"branches": 68, "range_cm-1": [0, 541], "kinetic_energy_percent": {"O": 51, "Fe": 18, "Li": 18, "As": 14}}, {"branches": 16, "range_cm-1": [744, 892], "kinetic_energy_percent": {"O": 85, "As": 15}}], "zero_point_energy_meV_per_atom": 70.2, "vibrational_free_energy_meV_per_atom": {"50 K": 70, "100 K": 69, "200 K": 60, "298 K": 44, "600 K": -41, "1000 K": -208}, "vibrational_entropy_J_per_K_mol_atoms": {"50 K": 1.0, "100 K": 4.5, "200 K": 12.4, "298 K": 19.1, "600 K": 33.8, "1000 K": 45.9}, "isochoric_heat_capacity_J_per_K_mol_atoms": {"50 K": 2.6, "100 K": 7.9, "200 K": 15.0, "298 K": 18.7, "600 K": 22.8, "1000 K": 24.1}, "isochoric_specific_heat_at_298_K_J_per_g_K": 0.648, "mean_on_site_force_constant_N_per_m": {"Li": 43, "Fe": 158, "As": 786, "O": 252}, "rms_displacement_along_one_axis_at_298_K_Å": {"Li": 0.153, "Fe": 0.079, "As": 0.071, "O": 0.095}, "rms_displacement_along_one_axis_at_0_K_Å": {"Li": 0.099, "Fe": 0.043, "As": 0.036, "O": 0.059}, "rms_displacement_by_axis_at_298_K_Å": {"Li": {"a": 0.192, "b": 0.138, "c": 0.119}, "Fe": {"a": 0.077, "b": 0.078, "c": 0.083}, "As": {"a": 0.072, "b": 0.074, "c": 0.066}, "O": {"a": 0.1, "b": 0.098, "c": 0.085}}}, "structure": {"cell": {"a": 10.591, "b": 6.082, "c": 4.872}, "sites": [["Li", "4a", 0, 0, 0], ["Fe", "4c", 0.2223, 0.25, 0.4836], ["As", "4c", 0.4069, 0.25, 0.9327], ["O", "4c", 0.0521, 0.25, 0.7124], ["O", "4c", 0.407, 0.25, 0.2767], ["O", "8d", 0.1692, 0.5335, 0.2823]], "relaxed_in": "r²SCAN+U (U = 2.5 eV on Fe)", "starting_structure": "a calculated one from the Materials Project"}, "ground_state": {"method": "r²SCAN+U", "program": "dft", "energy_above_hull_meV_per_atom": 7, "magnetic_order": "antiferromagnetic"}, "notes_on_the_results": {"notes": ["The zone's boundary is listed only where a wave doubles the cell. The softest mode there has 37% of its kinetic energy on As, 32% on O and 23% on Fe, and moves the atoms mostly along b. Li moves furthest.", "The forces are those of its calculated antiferromagnetic order at 0 K."]}, "run_times": {"this_property": ["r²SCAN+U single point, 115 runs (spin-polarised): from 55 s (28 atoms, 96 k-points) to 3.8 min (56 atoms, 48 k-points) on 16 vCPUs (AMD EPYC), summing to 3.6 h.", "PBEsol+U single point, 2 runs (28 atoms, 36 k-points, spin-polarised): 24 to 39 s each on 4 vCPUs (AMD EPYC).", "PBEsol+U single point (28 atoms, 120 k-points, spin-polarised): 24 s on 16 vCPUs (AMD EPYC).", "PBEsol+U search for the lowest filling of the orbitals (28 atoms, 8 k-points, spin-polarised, light settings): 35 s on 4 vCPUs (AMD EPYC).", "PBEsol+U relaxation (28 atoms, 36 k-points, spin-polarised, 6 steps): 21 s on 16 vCPUs (AMD EPYC).", "PBEsol+U single point with band energies, 2 runs (28 atoms, 120 k-points, spin-polarised): 22 s (bands at 15 k-points) and 24 s (bands at 72 k-points) on 16 vCPUs (AMD EPYC).", "PBEsol+U DFPT permittivity and Born charges with their ground state (28 atoms, 48 k-points, 192-point k-mesh for the field's response in a reduced basis, spin-polarised): 6.4 min on 16 vCPUs (AMD EPYC).", "phonopy, phonon spectrum and thermal properties from given force constants (28 atoms): 11 s on 4 vCPUs (Intel Xeon).", "phonopy, phonon density of states from given force constants (28 atoms): 2 s on 4 vCPUs (Intel Xeon).", "phonopy, phonon dispersion from given force constants (28 atoms): 2 s on 4 vCPUs (Intel Xeon).", "Together these used 59 vCPU-hours."]}}